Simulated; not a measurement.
{"what": "the O 1s and Si 2p XPS lines at a defect", "defect": "a dangling bond on O, backed by one Si", "place": "4.0 Å into the amorphous SiO₂ from interface 1, Si(001) under SiO₂", "stack": "SiO₂ on Si(001)", "series": ["XPS lines: the dangling bonds of one stack, in a stack of SiO₂ on Si(001)"], "model": "The clean cell has 258 atoms and is 12.2 × 12.2 Å in the plane. It repeats 18 Å of Si and 12 Å of amorphous SiO₂, with no vacuum. In the plane the Si has r²SCAN's lattice constant (a = 5.444 Å). The film is one small, fully bonded network of about 2.3 g/cm³, which stands in for the glass. The channel's atoms with one, two and three bonds to O number 2, 6 and 2 at interface 1, and 4, 5 and 2 at interface 2. The cell is one of 48 networks that were annealed by switching bonds under a model of springs, with six H atoms on chosen sorts of site. The learned potential PET-MAD relaxed the lowest, and r²SCAN chose among eight for a low energy, a clean gap, a small field in the channel and a usual density. The cell was aged until 47 anneals and pushes with PET-MAD proposed nothing that r²SCAN put 0.01 eV lower. r²SCAN then relaxed its atoms and its period. A real interface has many local structures, and this is only one.", "method": "XPS binding energies by ΔSCF in VASP 6.6.1, with plane waves to 420 eV and PAW potentials, in the screened hybrid HSE06, the meta-GGA r²SCAN and the GGA PBEsol, each self-consistent. A binding energy is the total energy with one core electron taken from one atom, less the ground state's, with the atoms held. The valence electrons relax about the hole. The hole is spherical and has no spin, and the other core electrons are frozen, so there are no multiplets, spin–orbit splittings, satellites or widths. The structures were relaxed beforehand in our DFT code's HSE06. The runs have the one k-point (¼, ¼, ¼). The electron leaves the cell, and the hole's periodic images are removed by this study's own solution of Komsa and Pasquarello's model, with the layers' calculated optical permittivities. That leaves a lone hole at its nearest interface, with the thick layer on each side going on for ever, and with any layer of under 8.5 Å between them as it is. No layer has free carriers. The defect has the lowest form that a search found near its site, from starts that were built by rule or proposed by learned potentials. It's named as it was built, and its bonds show what it became. Only a few of the added and near atoms have a hole. Most near ones were picked for a bond to an added atom or for the largest change of their potential in our DFT code, so they aren't typical. Each charge has the spin that a search for lower electronic states found in our DFT code, and keeps it with the hole. Of the charges that stayed at the defect, those given are up to three that HSE06 has lowest as the Fermi level crosses the gap of Si, with the one at its top, and the neutral one of a bare O vacancy. None under −4 was tried, and those over +4 only for some impurities and added protons. The defect's own images are removed by that model too, with static permittivities, and its cell is lined up with the clean stack at the far atoms. The PAW files are H, O and Si_GW. VASP's warning from BRMIX comes once, as a charged cell's run starts from neutral atoms' densities, and is harmless there. Where mixing didn't settle, a run went on by direct minimisation, and any error from FEXCP is that first try's.", "known_errors": "Against measurements, this study's HSE06 values (r²SCAN's at metals) were off on average by 0.32 eV (28.4%) in 55 shifts of atoms at interfaces or defects (with the right sign in 50 of the 51 of 0.3 eV or more), 0.33 eV (12.1%) in 16 shifts between layers (with the right sign in 16 of the 16 of 0.3 eV or more) and 0.42 eV (42% of a typical shift of 1 eV) in 38 lines counted from another element's or from a metal's Fermi level. Our marks are 25% with nine right signs in ten for each of the first two groups, and 0.5 eV for the third. By those, the first misses. Without GeO₂'s values, whose miss led us to change Ge's PAW file, the first group was 0.29 eV (26.6%) off, and the first misses. 49 more measured values have no calculated one. A measured peak's assignment to a bonding is itself often inferred, and some were measured on another shell, as Ga's and Ge's 3d. Of the shifts in the first two groups, O's 12 were 0.50 eV (32.1%) off; Si's 36 were 0.20 eV (10.8%) off. As a test of the frozen core, HSE06's shifts between gas molecules were set against all-electron ΔSCF in PySCF: O 1s was, on average over 15 shifts, 0.02 eV (1%) off; Si 2p was, on average over 5 shifts, 0.26 eV (12%) too large. In r²SCAN, a cell of twice the area moved six shifts in three clean stacks by up to 0.04 eV (4% of a shift of 1 eV), and a 4 × 4 mesh of k-points by up to 0.01. A shift between two layers includes this model's interface dipole. Its error can only be judged from the band offsets, which have the functional's own error too. In our DFT code's HSE06 its barrier for holes from Si into amorphous SiO₂, as a mean over its interfaces, is 0.74 eV (17%) under the median of 4 laboratories' measurements. Over this study's defects the size checks average 0.02, 0.03 and 0.07 eV at charges 0, ±1 and ±2 (about 9, 3 and 6% of the initial-state changes), though far-reaching forms have none. At ±3 and ±4, where few have one, the correction for the defect's images averages 0.4 eV (25%). No higher charge has one, so those are the least sure. ", "conventions": "A shift is positive where the binding energy is higher, and counts from a layer's mean line in the clean stack: O 1s from that of the amorphous SiO₂ and Si 2p from that of the Si. A mean line is that of the layer's regular inner atoms, with their mean initial state and the mean screening of up to three of them. A shift's initial-state part is that of the core's Kohn–Sham level in the ground state, and its final-state part is the rest, which comes from how the hole is screened. Each binding energy is calculated as a difference from the same line in a gas, and put on an absolute scale by the measured O 1s at 539.9 eV in H₂O (as given in Huang, J. Chem. Theory Comput., 20, 7990, 2024) and Si 2p at 107.3 eV in SiH₄ (as given in Ozaki, arXiv:1607.05544, 2016). A shift uses no measured value. The valence edge of Si is its bulk's, at the layer's middle in the clean stack, in each functional's own bands, and a crystal's includes spin–orbit coupling. Its distance from this cell's last filled level is our DFT code's, with r²SCAN's for PBEsol. A measurement from the Fermi level is higher by that level's height over the edge. An IAO charge is an atom's charge in our DFT code's intrinsic atomic orbitals, in HSE06, without the hole. Atoms keep their numbers in the clean stack. A depth counts from the plane that divides two layers, which an interface's own atoms can lie on either side of. Both interfaces are Si(001) under SiO₂. Added atoms follow the last. A change is an atom's binding energy with the defect, less its own in the clean stack. Places in Å count from the defect's centre, with z across the layers. A size check is what a cell of twice the area, relaxed again, would add to a line's initial-state part, going by the potential at that atom in our DFT code's HSE06. The values don't include it.", "mean_lines_of_the_clean_stack": [{"line": "Si 2p", "layer": "Si", "inner_atoms": 90, "of_which_a_hole_counts_in_the_mean": 1, "shift_eV": "the zero", "Si 2p binding energy from the valence edge of Si, eV": {"HSE06": 99.15, "r²SCAN": 99.29, "PBEsol": 99.62}, "standard_deviation_of_their_initial_state_shifts_in_PBEsol_eV": 0.07, "slope_of_the_layer's_initial_state_shifts_along_z_in_PBEsol_eV_per_nm": 0.03, "part of the line that is screening by the other layers, in the continuum model, eV": 0.02}, {"line": "Si 2p", "layer": "amorphous SiO₂", "inner_atoms": 23, "of_which_a_hole_counts_in_the_mean": 3, "shift_eV": {"HSE06": 4.09, "r²SCAN": 4.21, "PBEsol": 3.82}, "Si 2p binding energy from the valence edge of Si, eV": {"HSE06": 103.24, "r²SCAN": 103.5, "PBEsol": 103.43}, "standard_deviation_of_their_initial_state_shifts_in_PBEsol_eV": 0.13, "slope_of_the_layer's_initial_state_shifts_along_z_in_PBEsol_eV_per_nm": 0.11, "part of the line that is screening by the other layers, in the continuum model, eV": -0.22}, {"line": "O 1s", "layer": "amorphous SiO₂", "inner_atoms": 42, "of_which_a_hole_counts_in_the_mean": 3, "shift_eV": "the zero", "O 1s binding energy from the valence edge of Si, eV": {"HSE06": 532.3, "r²SCAN": 532.63, "PBEsol": 532.79}, "standard_deviation_of_their_initial_state_shifts_in_PBEsol_eV": 0.1, "slope_of_the_layer's_initial_state_shifts_along_z_in_PBEsol_eV_per_nm": 0.11, "part of the line that is screening by the other layers, in the continuum model, eV": -0.22}], "the_same_atoms_in_the_clean_stack": [{"atom": "O140", "place": "3.8 Å into the amorphous SiO₂ from interface 1", "bonds_angstrom": {"H141": 0.96, "Si165": 1.611}, "bond_angles_degrees": [115], "iao_charge": -0.85, "O 1s shift, eV": {"HSE06": -0.11, "r²SCAN": -0.13, "PBEsol": -0.18}, "parts_of_PBEsol's_shift_eV": {"initial_state": -0.42, "final_state": 0.24}}, {"atom": "Si149", "place": "3.4 Å into the amorphous SiO₂ from interface 1", "bonds_angstrom": {"O252": 1.608, "O193": 1.612, "O180": 1.617, "O251": 1.638}, "iao_charge": 1.83, "Si 2p shift, eV": {"HSE06": 4.1, "r²SCAN": 4.2, "PBEsol": 3.8}, "parts_of_PBEsol's_shift_eV": {"initial_state": 1.61, "final_state": 2.19}}, {"atom": "O180", "place": "2.9 Å into the amorphous SiO₂ from interface 1", "bonds_angstrom": {"Si156": 1.613, "Si149": 1.617}, "bond_angles_degrees": [131], "iao_charge": -0.93, "O 1s shift, eV": {"HSE06": -0.13, "r²SCAN": -0.14, "PBEsol": -0.14}, "parts_of_PBEsol's_shift_eV": {"initial_state": 0.01, "final_state": -0.15}}], "with_the_defect": [{"charge": "−1", "net_spin_moment_mu_B": 0, "Fermi levels at which our DFT code's HSE06 has it lowest of the charges that stayed at the defect, in eV over the valence edge of Si where that layer comes nearest, in a gap of 1.13 eV": [0.0, 1.13], "place": "4.0 Å into the amorphous SiO₂ from interface 1", "new_bonds_angstrom": {"O140–Si149": 1.81}, "atoms_with_a_hole": [{"atom": "O140", "which": "0.0 Å from the defect's centre", "place": "4.0 Å into the amorphous SiO₂ from interface 1", "bonds_angstrom": {"Si165": 1.584, "Si149": 1.814}, "bond_angles_degrees": [139], "iao_charge": -0.94, "O 1s shift, eV": {"HSE06": -2.64, "r²SCAN": -2.62, "PBEsol": -2.48}, "parts_of_PBEsol's_shift_eV": {"initial_state": -2.09, "final_state": -0.39}, "change_eV": {"HSE06": -2.53, "r²SCAN": -2.5, "PBEsol": -2.3}, "parts_of_PBEsol's_change_eV": {"initial_state": -1.67, "final_state": -0.63}, "size_check_eV": 0.06}, {"atom": "Si149", "which": "1.8 Å from the defect's centre", "place": "3.6 Å into the amorphous SiO₂ from interface 1", "bonds_angstrom": {"O252": 1.651, "O193": 1.662, "O251": 1.666, "O180": 1.804, "O140": 1.814}, "iao_charge": 1.79, "Si 2p shift, eV": {"HSE06": 3.0, "r²SCAN": 3.13, "PBEsol": 2.78}, "parts_of_PBEsol's_shift_eV": {"initial_state": 0.71, "final_state": 2.07}, "change_eV": {"HSE06": -1.1, "r²SCAN": -1.07, "PBEsol": -1.02}, "parts_of_PBEsol's_change_eV": {"initial_state": -0.9, "final_state": -0.12}, "size_check_eV": -0.05}, {"atom": "O180", "which": "3.6 Å from the defect's centre", "place": "3.1 Å into the amorphous SiO₂ from interface 1", "bonds_angstrom": {"Si156": 1.575, "Si149": 1.804}, "bond_angles_degrees": [144], "iao_charge": -0.94, "O 1s shift, eV": {"HSE06": -2.62, "r²SCAN": -2.6, "PBEsol": -2.46}, "parts_of_PBEsol's_shift_eV": {"initial_state": -2.08, "final_state": -0.38}, "change_eV": {"HSE06": -2.49, "r²SCAN": -2.46, "PBEsol": -2.32}, "parts_of_PBEsol's_change_eV": {"initial_state": -2.09, "final_state": -0.23}, "size_check_eV": 0.01}], "near_atoms_angstrom": {"O140": [0.0, 0.0, 0.0], "Si165": [-1.52, -0.41, -0.16], "Si149": [1.64, -0.67, -0.4], "O251": [1.18, -0.62, -2.0], "O252": [2.38, 0.63, 0.3], "O193": [1.33, -2.06, 0.47], "O200": [-1.82, -1.72, 0.77], "O225": [-1.98, -0.79, -1.67], "O243": [-2.64, 0.68, 0.33], "Si142": [-1.51, -1.97, 2.32], "O212": [-1.46, -0.56, 3.11], "O180": [3.25, -1.33, -0.88], "H139": [-0.02, 3.44, -1.17], "Si167": [2.96, 2.03, 0.74], "Si155": [1.25, -2.99, 1.74], "Si131": [1.65, 0.13, -3.31], "O211": [-0.13, -2.74, 2.56]}, "PBEsol's initial-state changes of the near atoms' lines, with no hole, eV": {"O140 1s": -1.67, "Si165 2p": -0.78, "Si149 2p": -0.9, "O251 1s": -1.65, "O252 1s": -1.43, "O193 1s": -1.4, "O200 1s": -0.8, "O225 1s": -0.65, "O243 1s": -0.7, "Si142 2p": -0.67, "O212 1s": -0.49, "O180 1s": -2.09, "Si167 2p": -0.85, "Si155 2p": -0.88, "Si131 2p": -0.96, "O211 1s": -0.67}}], "agreement_of_the_functionals_on_the_changes": {"margin": 0.1, "all methods": {"on_each_atom's_sign": {"agree": 3, "disagree": 0}, "on_each_pair's_order": {"agree": 2, "disagree": 0, "too_close_to_tell": 1}}, "r²SCAN against HSE06": {"on_each_atom's_sign": {"agree": 3, "disagree": 0}, "on_each_pair's_order": {"agree": 2, "disagree": 0, "too_close_to_tell": 1}, "mean_difference": 0.03, "mean_absolute_difference_as_percent_of_the_mean_size": 1.5, "mean_absolute_difference_in_changes_between_atoms_as_percent_of_their_mean_size": 0.0}, "PBEsol against HSE06": {"on_each_atom's_sign": {"agree": 3, "disagree": 0}, "on_each_pair's_order": {"agree": 2, "disagree": 0, "too_close_to_tell": 1}, "mean_difference": 0.16, "mean_absolute_difference_as_percent_of_the_mean_size": 7.8, "mean_absolute_difference_in_changes_between_atoms_as_percent_of_their_mean_size": 10.5}}, "median minutes for one hole on 32 CPUs, with each functional starting from the last one's orbitals": {"PBEsol": 4.8, "r²SCAN": 5.5, "HSE06": 21.4}, "run_times": ["single points of the ground state in VASP, in PBEsol, then r²SCAN, then HSE06, 2 runs (257 to 258 atoms): 2,009 to 2,171 s each on 32 vCPUs (Intel Xeon).", "single points with a core hole in VASP, in PBEsol, then r²SCAN, then HSE06, 13 runs (257 to 258 atoms): 1,548 to 2,900 s each on 32 vCPUs (AMD EPYC, Intel Xeon)."]}